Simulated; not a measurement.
{"formula": "Ba2Co(PO4)2", "space_group": "P2_1/c", "property": "dielectric response", "method": {"name": "r²SCAN+U (U = 2.3 eV on Co) finite displacements for the vibrations and the Born charges, by forces and Berry phases, and HSE06 perturbation theory for the electronic permittivity, at 0 K, in its magnetic order", "program": "dft", "known_error": "In our tests of this method on magnetic insulators in which HSE06 gave a value, most of them with a U, the electronic permittivity was typically 5% from the measured one (12 crystals, whose mean errors reached 10%), and the static one typically 7% (15, many measured at room temperature, whose mean errors reached 21%)."}, "notes": ["Perturbation theory here doesn't take r²SCAN with spin, so the electronic permittivity is HSE06's, on the same structure.", "The indices and the reflectance, at normal incidence, hold well below the gap and above the vibrations, and the polarisability is by Clausius and Mossotti's relation. A single permittivity is a mean over directions, and the single index and the reflectance follow from the mean electronic permittivity. The principal indices are listed lowest first, and the birefringence is their spread.", "Tensors have x along a and y in the plane of a and b, and a Born tensor is that of the atom at its site's listed position, with a row for each direction of the field. An element's sites are numbered in the structure's order.", "The listed frequencies are harmonic, at Γ and transverse, with each degenerate set given once, and a negative one is imaginary. Stability away from Γ wasn't calculated.", "The remaining notes are on the crystal's structure and ground state.", "In our tests on oxides, the gap in r²SCAN with a U missed measured ones by 0.5 eV on average, and was about as often too wide as too narrow.", "r²SCAN+U can choose the wrong magnetic order, or give one to a crystal that really has none."], "caution": "Some of these results are doubtful; see the notes after them.", "values": {"static_permittivity": null, "electronic_permittivity": 2.83, "ionic_permittivity": null, "refractive_index": 1.68, "principal_refractive_indices": [1.669, 1.686, 1.689], "birefringence": 0.02, "reflectance_below_the_gap": 0.065, "electronic_polarisability_Å3_per_formula_unit": 17.3, "static_permittivity_tensor": null, "electronic_permittivity_tensor": [[2.84, 0, 0], [0, 2.79, 0], [0, 0, 2.85]], "born_charges_e": [{"site": "Ba1", "mean": 2.71, "tensor": [[2.66, 0.04, 0.05], [0.17, 2.75, 0.23], [-0.01, 0.2, 2.73]]}, {"site": "Ba2", "mean": 2.71, "tensor": [[2.58, 0.11, 0.06], [0.17, 2.77, -0.02], [0.08, -0.02, 2.8]]}, {"site": "Co", "mean": 2.29, "tensor": [[2.35, 0.03, 0.03], [-0.14, 2.1, -0.03], [0.09, 0.03, 2.43]]}, {"site": "P1", "mean": 3.28, "tensor": [[3.57, -0.2, -0.15], [0.02, 2.87, 0.09], [-0.25, 0.02, 3.39]]}, {"site": "P2", "mean": 3.53, "tensor": [[3.5, 0.05, 0.07], [-0.04, 3.57, -0.18], [0.02, -0.24, 3.53]]}, {"site": "O1", "mean": -1.79, "tensor": [[-2.33, 0.11, -0.34], [0.08, -1.41, -0.16], [-0.26, -0.15, -1.64]]}, {"site": "O2", "mean": -1.69, "tensor": [[-1.38, 0.17, 0.16], [0.13, -1.15, -0.01], [0.21, 0.1, -2.55]]}, {"site": "O3", "mean": -1.8, "tensor": [[-1.72, -0.17, 0.26], [-0.11, -2.1, 0.29], [0.18, 0.27, -1.58]]}, {"site": "O4", "mean": -1.87, "tensor": [[-1.49, -0.06, -0.44], [-0.01, -1.84, -0.51], [-0.44, -0.54, -2.27]]}, {"site": "O5", "mean": -1.83, "tensor": [[-2.53, 0.03, -0.01], [0.04, -1.51, -0.15], [0.01, -0.13, -1.44]]}, {"site": "O6", "mean": -1.88, "tensor": [[-1.6, -0.29, 0.15], [-0.38, -2.69, 0.02], [0.1, -0.12, -1.36]]}, {"site": "O7", "mean": -1.79, "tensor": [[-2.06, -0.26, -0.07], [-0.32, -1.73, 0.2], [0.01, 0.16, -1.57]]}, {"site": "O8", "mean": -1.88, "tensor": [[-1.56, -0.32, 0.23], [-0.39, -1.61, 0.74], [0.28, 0.68, -2.47]]}], "infrared_active_frequencies_cm-1": [23, 34, 52, 56, 65, 68, 71, 82, 86, 92, 96, 106, 107, 112, 125, 126, 136, 142, 147, 153, 156, 173, 176, 180, 185, 211, 214, 218, 219, 225, 226, 237, 239, 248, 248, 258, 275, 285, 285, 409, 410, 419, 422, 426, 431, 463, 466, 545, 549, 551, 559, 563, 563, 570, 572, 577, 581, 582, 595, 933, 934, 936, 938, 965, 988, 989, 992, 1005, 1014, 1015, 1017, 1026, 1043, 1133, 1164], "permittivity_that_each_adds": null, "other_optical_frequencies_cm-1": [-4, 49, 55, 57, 67, 71, 76, 77, 82, 89, 91, 93, 97, 105, 116, 119, 122, 127, 137, 145, 156, 161, 166, 166, 172, 179, 190, 192, 198, 199, 214, 216, 216, 229, 239, 241, 258, 270, 271, 277, 279, 281, 406, 414, 418, 420, 422, 431, 447, 451, 550, 556, 557, 561, 563, 567, 575, 577, 584, 584, 601, 601, 935, 937, 939, 939, 964, 991, 992, 997, 1007, 1009, 1018, 1038, 1041, 1060, 1099, 1103], "highest_polar_longitudinal_frequency_cm-1": 1167}, "structure": {"cell": {"a": 5.304, "b": 8.902, "c": 16.972, "beta": 107.28}, "sites": [["Ba", "4e", 0.0254, 0.1559, 0.2697], ["Ba", "4e", 0.1877, 0.7024, 0.9808], ["Co", "4e", 0.4062, 0.0139, 0.1354], ["P", "4e", 0.1861, 0.0918, 0.9229], ["P", "4e", 0.4187, 0.1106, 0.666], ["O", "4e", 0.1028, 0.6373, 0.6242], ["O", "4e", 0.2229, 0.0963, 0.0151], ["O", "4e", 0.2405, 0.5643, 0.391], ["O", "4e", 0.2452, 0.0307, 0.5879], ["O", "4e", 0.2896, 0.6133, 0.8332], ["O", "4e", 0.3122, 0.2275, 0.1688], ["O", "4e", 0.375, 0.202, 0.8987], ["O", "4e", 0.3913, 0.0266, 0.743]], "relaxed_in": "r²SCAN+U (U = 2.3 eV on Co)", "starting_structure": "a measured one from the Crystallography Open Database"}, "ground_state": {"method": "r²SCAN+U", "program": "dft", "energy_above_hull_meV_per_atom": 11, "magnetic_order": "antiferromagnetic"}, "notes_on_the_results": {"notes": ["The static permittivity is too unsure to count as a result. It rests on a polar vibration so soft, at 34 cm⁻¹, that a small error in the forces would change it by more than a fifth. As calculated, the static permittivity would be 10.5 along b, and from 9.94 to 31.8 in the plane of a and c, with a mean of 17.4.", "The lowest optical vibration's kinetic energy is 65% O, 23% Ba and 11% P, and the highest one's 59% O and 41% P.", "By site, the lowest vibration's kinetic energy is 19% O8, 17% O4, 17% O6 and 14% Ba2.", "The lowest vibration at Γ, at 4i cm⁻¹, is too near zero to tell whether the crystal would distort.", "The structure's symmetry forbids piezoelectricity.", "For comparison, the crystal was relaxed again and calculated wholly in PBEsol, with a U of 3.32 eV on Co. Its volume there is 1.6% smaller. Its gap on the k-mesh is then 3.10 eV. That gives a mean electronic permittivity of 3.18 and no firm static one, with the lowest vibration at 5i cm⁻¹. That relaxation, and any run in PBEsol with phonons or Berry phases, count in this record's times, but not in its values."]}, "run_times": {"this_property": ["r²SCAN+U finite-difference Γ-point phonons with their ground state (104 atoms, 9 k-points, spin-polarised): 1.8 h on 16 vCPUs (AMD EPYC).", "r²SCAN+U single point with Berry-phase polarisation, 79 runs (104 atoms, 18 k-points, spin-polarised): 52 s to 5.5 min each on 16 vCPUs (AMD EPYC), summing to 5.3 h.", "HSE06 single point (104 atoms, 4 k-points, spin-polarised): 2.1 h on 32 vCPUs (AMD EPYC).", "HSE06 DFPT permittivity and Born charges with their ground state (104 atoms, 4 k-points, further k-points of its own for the field's response, spin-polarised): 41 min on 32 vCPUs (AMD EPYC).", "PBEsol+U single point, 3 runs (104 atoms, spin-polarised): from 29 s (9 k-points) to 85 s (36 k-points) on 16 vCPUs (AMD EPYC), summing to 2.4 min.", "PBEsol+U search for the lowest filling of the orbitals (104 atoms, 4 k-points, spin-polarised, light settings): 19 min on 16 vCPUs (AMD EPYC).", "PBEsol+U relaxation (104 atoms, 9 k-points, spin-polarised, 6 steps): 59 s on 16 vCPUs (AMD EPYC).", "PBEsol+U single point with band energies, 2 runs (104 atoms, 36 k-points, spin-polarised): 2.7 min (bands at 26 k-points) and 3.8 min (bands at 42 k-points) on 16 vCPUs (AMD EPYC).", "PBEsol+U DFPT Γ-point phonons, permittivity and Born charges with their ground state (104 atoms, 9 k-points, spin-polarised): 17 h on 32 vCPUs (AMD EPYC).", "Together these used 755 vCPU-hours."]}}